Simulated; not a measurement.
{"formula": "CdZnTe2", "space_group": "R3m", "property": "point defect", "of": {"defect": "interstitial Cd"}, "method": {"name": "HSE06 supercell at one k-point, with the atoms held where r²SCAN+rVV10 left them after a search in PBEsol, and corrected for its size", "program": "VASP 6.6.1, with our DFT code for the band gap and the permittivities, and pydefect 0.10.1 for the correction", "known_error": "This sort of defect wasn't checked systematically, but donors' levels deeper than 0.1 eV were 0.3 eV from measured ones on average, and anion vacancies' 0.5 eV."}, "notes": ["Charges from +2 to 0 were calculated, in a supercell of 48 atoms whose images lie 11.8 Å apart. There, at one mean-value k-point, away from Γ, VASP relaxed seven defect structures with PBEsol, and then, with r²SCAN+rVV10, the best at each charge that the defect held. A relaxation stops, often at its first step in the second functional, once it is predicted to gain under 4 meV more in the first or 8 meV in the second, and that gain is counted. One that runs out of steps may have up to 50 meV left. The size correction (after Kumagai and Oba) uses a static permittivity of 10.5 to 10.7 by axis.", "Each charge's spin was chosen at a k-point that splits degenerate levels, and in PBEsol unless another came close there, so a higher one may be the true one. Only its likeliest places were calculated, so a lower one may have been missed. Only the nearest neighbours are listed, so longer bonds may be left out.", "The remaining notes are on the crystal's structure and ground state.", "The gap in r²SCAN+rVV10 is typically 20 to 30% too narrow, by our tests.", "With spin–orbit coupling a gap in r²SCAN+rVV10 is usually too narrow, so it needn't be nearer the real one than the gap without."], "caution": "Some of these results are doubtful; see the notes after them.", "values": {"host_band_gap_eV": 1.69, "stable_charges": [2, 1, 0], "further_charges_may_be_stable": true, "transition_levels": [{"charges": "+2/+1", "above_valence_band_eV": 1.42, "below_conduction_band_eV": 0.27}, {"charges": "+1/0", "above_valence_band_eV": 1.44, "below_conduction_band_eV": 0.25}]}, "structure": {"cell": {"a": 4.446, "c": 21.933}, "sites": [["Cd", "3a", 0, 0, 0], ["Zn", "3a", 0, 0, 0.4977], ["Te", "3a", 0, 0, 0.128], ["Te", "3a", 0, 0, 0.6176]], "relaxed_in": "r²SCAN+rVV10", "starting_structure": "a calculated one from the Alexandria database"}, "ground_state": {"method": "r²SCAN+rVV10", "program": "our DFT code", "energy_above_hull_meV_per_atom": 21, "magnetic_order": "none"}, "notes_on_the_results": {"notes": ["VASP then ran HSE06 on three of the defect's structures and on the perfect cell, with the atoms held. Those are the states that were stable in r²SCAN or might become so, and the hybrid hasn't tested any other charge. The valence-band top is the perfect cell's highest level, moved by r²SCAN's step from its k-point to the true top, and the gap of 1.7 eV is HSE06's by our DFT code. These values leave out spin–orbit coupling, which narrows the ground state's gap by 0.27 eV.", "As the Fermi level rises through the gap, the defect's charge goes from +2 to +1, then 0. (+2/+1) lies 1.42 eV above the valence-band top and 0.27 eV below the conduction-band bottom. (+1/0) lies 1.44 eV above the valence-band top and 0.25 eV below the conduction-band bottom. No negative state was found to be stable in the gap.", "Counting from the valence-band top, the study from r²SCAN+rVV10's energies, in the same gap, has (+2/+1) at 1.30 eV; (+1/0) at 1.31 eV.", "At a charge of +2, it has 4 Te at 2.80 to 2.84 Å, 3 Cd at 3.20 to 3.25 Å and 3 Zn at 3.28 to 3.31 Å. At a charge of +1, with one unpaired electron and 33% of the atoms' spin on one Cd, it has 4 Te at 2.92 to 2.96 Å, 3 Cd at 3.07 to 3.20 Å and 3 Zn at 3.18 to 3.30 Å. At a charge of 0, it has 3 Cd at 2.94 to 3.13 Å, 4 Te at 3.03 to 3.09 Å and 3 Zn at 3.08 to 3.26 Å.", "No run was made at a negative charge, since the search stops where PBEsol shows no level of the defect's own for more electrons, so such a state isn't ruled out.", "The charge +1 is stable by only 0.01 eV, which is within this method's error, so it may not be stable at all.", "The remaining notes are on the crystal's structure and ground state.", "Another structure of this formula, one from the Materials Project in space group I-42d, lies 18 meV per atom below the crystal."]}, "run_times": {"this_property": ["Our DFT code, r²SCAN single point, 2 runs (4 atoms): 6 s (108 k-points) and 7 s (338 k-points) on 4 vCPUs (AMD EPYC).", "Our DFT code, r²SCAN single point with band energies, 3 runs (4 atoms): from 4 s (108 k-points, bands at 3 k-points) to 15 s (196 k-points, bands at 4 k-points) on 4 vCPUs (AMD EPYC), summing to 27 s.", "Our DFT code, HSE06 single point (4 atoms, 108 k-points): 17 s on 16 vCPUs (AMD EPYC).", "Our DFT code, r²SCAN DFPT Γ-point phonons, permittivity and Born charges with their ground state (4 atoms, 196 k-points, 784-point k-mesh for the density and further k-points of its own for the field's response): 33 s on 16 vCPUs (AMD EPYC).", "pydefect, finite-size charge corrections, 9 runs: 3 s each on 4 vCPUs (AMD EPYC), summing to 27 s.", "Its runs, timed or not, include those on the perfect crystal, and the semilocal search for the defect's structures."]}}